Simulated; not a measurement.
{"formula": "Ag2SnGeBr6", "space_group": "R3", "property": "band gap", "method": {"name": "HSE06, without phonons or spin–orbit coupling, but for the values that name the coupling", "program": "dft", "known_error": "In our tests on 80 compounds of Cu or Ag, HSE06 missed the measured gap by 0.35 eV on average, and was usually too narrow."}, "notes": ["HSE06's band edges were sought on its k-mesh, at points where the ground state's bands lie at or near their edges, and where its own levels pointed to a narrower gap. So a place that symmetry doesn't fix is usually taken from those bands, and is only rough.", "The change that spin–orbit coupling makes to the gap is from HSE06 made self-consistent with it.", "If this is a halide perovskite, its gap with the coupling is far too narrow: in our tests by 0.5 eV with germanium, and in static cubic cells by 1.1 to 2.1 with tin and 1.5 with lead.", "Coordinates of k are in the reciprocal axes of the conventional cell."], "structure": {"cell": {"a": 7.273, "c": 19.848}, "sites": [["Ag", "3a", 0, 0, 0], ["Ag", "3a", 0, 0, 0.4842], ["Sn", "3a", 0, 0, 0.1812], ["Ge", "3a", 0, 0, 0.6692], ["Br", "9b", 0.0038, 0.3097, 0.0956], ["Br", "9b", 0.0224, 0.6299, 0.2612]], "relaxed_in": "r²SCAN+rVV10", "starting_structure": "a calculated one from the Alexandria database"}, "values": {"band_gap_eV": 2.95, "gap_type": "indirect", "valence_top_at": "Γ", "conduction_bottom_at": "near k = (0.23, −0.23, 0.27)", "least_direct_gap_eV": 3.08, "least_direct_gap_at": "near k = (0.01, 0.09, 0.05)", "band_gap_with_spin_orbit_eV": 2.87, "gap_type_with_spin_orbit": "indirect, but nearly direct", "least_direct_gap_with_spin_orbit_eV": 2.89}, "ground_state": {"method": "r²SCAN+rVV10", "program": "dft", "energy_above_hull_meV_per_atom": 37, "band_gap_eV": 2.49, "band_gap_with_spin_orbit_eV": 2.41, "magnetic_order": "none"}, "notes_on_the_results": {"notes": ["At their nearest, the two edges' k-points lie 0.24 Å⁻¹ apart."]}, "run_times": {"this_property": ["HSE06 single point with band energies, 2 runs (10 atoms, bands at 3 k-points): 28 s (16 k-points) and 29 s (50 k-points) on 16 vCPUs.", "HSE06+SOC single point with band energies (10 atoms, 16 k-points, bands at 3 k-points): 4.3 min on 16 vCPUs (Intel Xeon).", "Together these used 84 vCPU-minutes."]}}